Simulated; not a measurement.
{"property": "hyperfine couplings of a paramagnetic defect, as ESR and ENDOR would see them", "host": "4H-SiC", "formula": "SiC", "defect": "B on a site of Si next to Mg on a site of Si", "symbol": "B_Si–Mg_Si", "charge": 0, "spin_S": "3/2", "lies_on": "the quasi-cubic site of Si and the quasi-cubic site of Si", "method": "Every coupling is calculated by DFT, and not measured, in the plane-wave PAW program VASP 6.6.1 (a patched build), with the tensors as in Szász, Hornos, Marsman and Gali (Phys. Rev. B 88, 075202). Each is under its method's name: the screened hybrid HSE06; DD-PBE0, an unscreened hybrid with a share of 1/ε∞ = 0.151 of exact exchange (with ε∞ from r²SCAN in our DFT code); the meta-GGA r²SCAN; or the GGA PBEsol. With less exact exchange a trapped carrier tends to spread further. The cell has 160 sites, on r²SCAN's lattice from our DFT code, with the Γ point alone, a cutoff of 405 eV and the PAW files B, C, Mg_pv and Si_GW. The starting structure and the spin came from an earlier search over sites, shapes and spins, in r²SCAN and HSE06 in our DFT code. HSE06 relaxed it at that spin, aiming at forces under 0.05 eV/Å. Each method was then made self-consistent at that one structure and spin, from HSE06's orbitals. To show the one k-point's error, which is probably smaller in the hybrids, PBEsol was also run on a 2×2×2 Monkhorst–Pack mesh. The contact term includes VASP's perturbative term for the core's polarisation at B and C, which VASP finds with a GGA's potential in every method. It leaves out the frozen core's polarisation at Mg and Si. The calculation is scalar-relativistic, with no spin–orbit coupling, and so has no g shift and no orbital term. It has no vibrations either. Nuclear spins, moments and abundances are from EasySpin's table, after Stone (IAEA INDC(NDS)-0658 and 0650).", "lab_check": "For nuclei other than transition-metal guests' own, the method passed its check against 73 measured couplings of 45 centres: HSE06's median error in a coupling's size was 7%, with 65 within 30%. DD-PBE0's was 7%, r²SCAN's 10% and PBEsol's 19%. HSE06's median error in 16 measured quadrupole couplings' sizes was 8%, and 58 of 71 centres had the point group of their source's model. Signs weren't checked, and many of the measured values were read from abstracts or from others' tables. Another 8 measured centres have no finished calculation.", "known_error": "In tests in HSE06 on a few centres, the largest coupling of the atom with the most spin changed by up to 7% in a cell twice as large (5 centres, in SiC, AlN, Si₃N₄ and HfO₂), by up to 3% with a higher cutoff and finer grids (9 centres), and by under 1% when relaxed further (10). In the first two of those tests, weaker couplings changed by up to 11% and 6%. All of those were at the Γ point. For five more centres in smaller cells of InGaZnO₄, In₂O₃ and ZnO, three of them at a mean-value point, the higher cutoff and finer grids changed none by over 4%. In narrower gaps the spin reaches further, and the errors are larger: for Se⁺ in Si, in PBEsol, 512 sites on a mesh changed the nearest Si's coupling by about 20%, and a weaker one by over a factor of two. Each PAW file was tested on a few small radicals or free ions, against all-electron X2C in PySCF in the same functional, with the coupling's operator by our own code. Each isotope below has VASP's error in a for the worst test with s-like spin, and for the worst with pure p or d spin, whose a comes from polarisation alone, where there was such a test. Those errors are percentages of the all-electron HSE06 value, and a positive one lies on the side away from zero. With p or d spin, much of r²SCAN's and PBEsol's difference from HSE06 in a is this error in the core's treatment, so b and the atoms' spins compare the functionals more fairly. The field gradients weren't tested in that way. Quadrupole couplings of B, Zn, Ga, Ge and In may be somewhat off. Searching 61 defects again, with three times the random moves, found a lower state at 7 of their 183 stable charges (4%).", "definitions": "Couplings are for H = S·A·I, with the state's whole spin S, and include the sign of the isotope's magnetic moment. The isotropic part a is the contact term. The axial part b is half of the dipolar principal value of largest size, so an axial tensor has a + 2b along its axis and a − b across it. At g = 2, 28.0 MHz splits a line by 1 mT. Vzz is the electric field gradient's principal value of largest size, and η is |Vxx − Vyy|/|Vzz|. In the methods other than HSE06, b and Vzz are from the principal values whose axes lie nearest to HSE06's. An atom's spin is the net spin, in electrons, of all the space that is nearer to it than to any other atom, so a vacancy's is shared among its neighbours. The parts by angular momentum are those within its PAW sphere, which misses much of a diffuse orbital and can take in some of a neighbour's. Places are in Å from the defect's middle. They and the axes are in the Cartesian frame of the primitive cell below. A small v is a vacancy.", "notes": ["Another state, with S = 1/2, was relaxed too, and in HSE06 lies 0.01 eV above this one, which is too close to tell which is the ground state."], "structure_in_HSE06": {"in_words": "One Mg lies on a 4-fold site of Si, with 4 C at 2.12 to 2.16 Å. One B lies on a 4-fold site of Si, with 4 C at 1.67 to 1.77 Å. Those two atoms are 3.00 Å apart.", "atoms_as_element_x_y_z_spin": ["Mg 0.77 1.29 -0.04 0.16", "B -0.77 -1.29 0.04 0.00", "C 0.66 -0.74 -0.64 0.55", "C -0.74 -1.28 1.79 0.01", "C -2.17 -0.45 -0.56 0.02", "C -0.74 -2.96 -0.57 0.11", "C -0.93 2.40 -0.67 0.47", "C 2.51 2.38 -0.66 0.41", "C 0.80 1.40 2.12 0.45"]}, "spin_on_all_atoms_by_element": {"HSE06": {"B": 0.0, "C": 2.74, "Mg": 0.16, "Si": 0.1}, "DD-PBE0": {"B": 0.01, "C": 2.71, "Mg": 0.15, "Si": 0.13}, "r²SCAN": {"B": 0.0, "C": 2.77, "Mg": 0.15, "Si": 0.09}, "PBEsol": {"B": 0.02, "C": 2.64, "Mg": 0.13, "Si": 0.21}, "PBEsol on the mesh": {"B": 0.01, "C": 2.62, "Mg": 0.15, "Si": 0.22}}, "isotopes": {"¹¹B": {"I": "3/2", "γ/2π_MHz/T": 13.663, "Q_barn": 0.04059, "natural_abundance_percent": 80.1, "tests_on_radicals": {"with s-like spin": {"all_electron_a_in_HSE06_MHz": 375, "VASP's_error_percent": {"HSE06": 1, "r²SCAN": 2, "PBEsol": 4}}, "with pure p spin": {"all_electron_a_in_HSE06_MHz": -22.0, "VASP's_error_percent": {"HSE06": 99, "r²SCAN": -81, "PBEsol": 5}}, "VASP's_error_in_b_in_HSE06_percent": 2}}, "²⁵Mg": {"I": "5/2", "γ/2π_MHz/T": -2.608, "Q_barn": 0.199, "natural_abundance_percent": 10.0, "tests_on_radicals": {"with s-like spin": {"all_electron_a_in_HSE06_MHz": -177, "VASP's_error_percent": {"HSE06": 0, "r²SCAN": -6, "PBEsol": 0}}, "VASP's_error_in_b_in_HSE06_percent": 1}}, "¹³C": {"I": "1/2", "γ/2π_MHz/T": 10.708, "natural_abundance_percent": 1.07, "tests_on_radicals": {"with s-like spin": {"all_electron_a_in_HSE06_MHz": 288, "VASP's_error_percent": {"HSE06": 1, "r²SCAN": 9, "PBEsol": 5}}, "with pure p spin": {"all_electron_a_in_HSE06_MHz": 83.2, "VASP's_error_percent": {"HSE06": 5, "r²SCAN": 40, "PBEsol": 19}}, "VASP's_error_in_b_in_HSE06_percent": 3}}, "²⁹Si": {"I": "1/2", "γ/2π_MHz/T": -8.465, "natural_abundance_percent": 4.6832, "tests_on_radicals": {"with s-like spin": {"all_electron_a_in_HSE06_MHz": -416, "VASP's_error_percent": {"HSE06": 1, "r²SCAN": -5, "PBEsol": 2}}, "with pure p spin": {"all_electron_a_in_HSE06_MHz": -145, "VASP's_error_percent": {"HSE06": 3, "r²SCAN": -15, "PBEsol": 8}}, "VASP's_error_in_b_in_HSE06_percent": -1}}}, "about_the_shells": "No symmetry was imposed on the runs. The approximate point group has those of the crystal's operations that keep the nearby atoms within 0.07 Å (0.2 Å in a flexible network, if its bonds match), and the main spins and their couplings within 15%, in HSE06 or on a mesh if one was run. Spins and tensors are averaged over it, since the supercell and its k-point often have less symmetry than the defect. Where they split like nuclei by more than that, the group found is too low. A shell is the nuclei of one element that lie about as far from the defect's middle and whose principal values match within about 5% of the largest, by symmetry or by chance. Its values are their mean, and its place, neighbours and axis are those of one of them. Only the defect's own atoms, those with the most spin and the most strongly coupled are given, and none that lies nearly as close to the defect's image in the next cell. The values are for one frozen structure, whose spin can be gathered on fewer atoms than ESR finds. A real centre that hops or tunnels between like distortions shows their average, and one on another of the host's sites may differ.", "approximate_point_group": "C1", "shells": [{"nucleus": "¹¹B", "count": 1, "role": "the defect's own", "place_Å": "-0.77 -1.29 0.04", "from_the_nearest_atom_with_the_most_spin_Å": 1.67, "neighbours": "4 C at 1.67 to 1.77 Å", "spin_on_each_atom": {"HSE06": 0.002, "DD-PBE0": 0.006, "r²SCAN": -0.002, "PBEsol": 0.015, "PBEsol on the mesh": 0.015}, "spin_in_its_sphere_in_HSE06": {"s": -0.004, "p": -0.002}, "isotropic_a_MHz": {"HSE06": -7.32, "DD-PBE0": -6.64, "r²SCAN": -8.26, "PBEsol": -5.02, "PBEsol on the mesh": -4.82}, "core's_part_of_a_in_HSE06_MHz": -0.06, "axial_b_MHz": {"HSE06": 0.68, "DD-PBE0": 0.67, "r²SCAN": 0.68, "PBEsol": 0.59, "PBEsol on the mesh": 0.65}, "principal_values_in_HSE06_MHz": [-8.48, -7.52, -5.96], "axis_of_b_in_HSE06": "0.69 0.71 -0.16", "quadrupole_coupling_eQVzz/h_MHz": {"HSE06": 0.39, "DD-PBE0": 0.4, "r²SCAN": 0.4, "PBEsol": 0.42, "PBEsol on the mesh": 0.45}, "η_in_HSE06": 0.97}, {"nucleus": "²⁵Mg", "count": 1, "role": "the defect's own", "place_Å": "0.77 1.29 -0.04", "from_the_nearest_atom_with_the_most_spin_Å": 2.12, "neighbours": "4 C at 2.12 to 2.16 Å", "spin_on_each_atom": {"HSE06": 0.158, "DD-PBE0": 0.15, "r²SCAN": 0.146, "PBEsol": 0.127, "PBEsol on the mesh": 0.146}, "spin_in_its_sphere_in_HSE06": {"s": -0.009, "p": 0.056, "d": 0.02}, "isotropic_a_MHz": {"HSE06": 8.0, "DD-PBE0": 5.7, "r²SCAN": 3.36, "PBEsol": 1.35, "PBEsol on the mesh": 0.71}, "axial_b_MHz": {"HSE06": -0.32, "DD-PBE0": -0.36, "r²SCAN": -0.46, "PBEsol": -0.48, "PBEsol on the mesh": -0.35}, "principal_values_in_HSE06_MHz": [8.43, 8.21, 7.36], "axis_of_b_in_HSE06": "-0.22 0.96 0.16", "quadrupole_coupling_eQVzz/h_MHz": {"HSE06": 3.4, "DD-PBE0": 3.24, "r²SCAN": 2.8, "PBEsol": 2.77, "PBEsol on the mesh": 3.37}, "η_in_HSE06": 0.99}, {"nucleus": "¹³C", "count": 1, "role": "the one with the most spin in HSE06", "place_Å": "0.66 -0.74 -0.64", "neighbours": "1 B at 1.67 Å, 2 Si at 1.88 to 1.89 Å and 1 Mg at 2.12 Å", "spin_on_each_atom": {"HSE06": 0.555, "DD-PBE0": 0.53, "r²SCAN": 0.551, "PBEsol": 0.47, "PBEsol on the mesh": 0.474}, "spin_in_its_sphere_in_HSE06": {"s": 0.018, "p": 0.301}, "isotropic_a_MHz": {"HSE06": 19.3, "DD-PBE0": 17.0, "r²SCAN": 33.7, "PBEsol": 14.4, "PBEsol on the mesh": 14.5}, "core's_part_of_a_in_HSE06_MHz": -20.6, "axial_b_MHz": {"HSE06": 16.9, "DD-PBE0": 16.0, "r²SCAN": 17.0, "PBEsol": 13.2, "PBEsol on the mesh": 13.9}, "principal_values_in_HSE06_MHz": [53.0, 2.94, 1.96], "axis_of_b_in_HSE06": "0.01 0.95 0.30"}, {"nucleus": "¹³C", "count": 2, "place_Å": "-0.93 2.40 -0.67", "from_the_nearest_atom_with_the_most_spin_Å": 3.52, "neighbours": "3 Si at 1.85 to 1.87 Å and 1 Mg at 2.12 Å", "spin_on_each_atom": {"HSE06": 0.459, "DD-PBE0": 0.421, "r²SCAN": 0.407, "PBEsol": 0.323, "PBEsol on the mesh": 0.363}, "spin_in_its_sphere_in_HSE06": {"s": 0.014, "p": 0.251}, "isotropic_a_MHz": {"HSE06": 13.6, "DD-PBE0": 11.0, "r²SCAN": 20.1, "PBEsol": 7.39, "PBEsol on the mesh": 9.19}, "core's_part_of_a_in_HSE06_MHz": -17.1, "axial_b_MHz": {"HSE06": 14.2, "DD-PBE0": 13.0, "r²SCAN": 12.7, "PBEsol": 9.28, "PBEsol on the mesh": 10.7}, "principal_values_in_HSE06_MHz": [42.1, -0.79, -0.39], "axis_of_b_in_HSE06": "0.84 -0.44 0.31"}, {"nucleus": "¹³C", "count": 1, "place_Å": "2.51 2.38 -0.66", "from_the_nearest_atom_with_the_most_spin_Å": 3.63, "neighbours": "3 Si at 1.85 to 1.87 Å and 1 Mg at 2.15 Å", "spin_on_each_atom": {"HSE06": 0.406, "DD-PBE0": 0.371, "r²SCAN": 0.349, "PBEsol": 0.283, "PBEsol on the mesh": 0.322}, "spin_in_its_sphere_in_HSE06": {"s": 0.013, "p": 0.22}, "isotropic_a_MHz": {"HSE06": 12.8, "DD-PBE0": 10.1, "r²SCAN": 17.1, "PBEsol": 6.5, "PBEsol on the mesh": 8.19}, "core's_part_of_a_in_HSE06_MHz": -15.0, "axial_b_MHz": {"HSE06": 12.7, "DD-PBE0": 11.6, "r²SCAN": 11.1, "PBEsol": 8.31, "PBEsol on the mesh": 9.63}, "principal_values_in_HSE06_MHz": [38.2, 0.14, -0.06], "axis_of_b_in_HSE06": "0.83 0.44 -0.34"}, {"nucleus": "¹³C", "count": 1, "place_Å": "-0.74 -2.96 -0.57", "from_the_nearest_atom_with_the_most_spin_Å": 2.62, "neighbours": "1 B at 1.77 Å and 3 Si at 1.89 to 1.90 Å", "spin_on_each_atom": {"HSE06": 0.106, "DD-PBE0": 0.111, "r²SCAN": 0.116, "PBEsol": 0.12, "PBEsol on the mesh": 0.114}, "spin_in_its_sphere_in_HSE06": {"s": 0.009, "p": 0.06}, "isotropic_a_MHz": {"HSE06": 17.9, "DD-PBE0": 17.0, "r²SCAN": 20.3, "PBEsol": 15.4, "PBEsol on the mesh": 17.8}, "core's_part_of_a_in_HSE06_MHz": -3.77, "axial_b_MHz": {"HSE06": 3.35, "DD-PBE0": 3.41, "r²SCAN": 3.42, "PBEsol": 3.24, "PBEsol on the mesh": 3.38}, "principal_values_in_HSE06_MHz": [24.6, 14.7, 14.3], "axis_of_b_in_HSE06": "0.34 0.93 0.13"}, {"nucleus": "²⁹Si", "count": 1, "place_Å": "2.32 -1.31 0.03", "from_the_nearest_atom_with_the_most_spin_Å": 1.88, "neighbours": "4 C at 1.88 to 1.90 Å", "spin_on_each_atom": {"HSE06": 0.006, "DD-PBE0": 0.008, "r²SCAN": 0.004, "PBEsol": 0.014, "PBEsol on the mesh": 0.014}, "spin_in_its_sphere_in_HSE06": {"s": -0.004, "p": -0.005, "d": 0.011}, "isotropic_a_MHz": {"HSE06": 12.0, "DD-PBE0": 10.8, "r²SCAN": 11.3, "PBEsol": 8.35, "PBEsol on the mesh": 6.92}, "axial_b_MHz": {"HSE06": -0.36, "DD-PBE0": -0.43, "r²SCAN": -0.42, "PBEsol": -0.52, "PBEsol on the mesh": -0.32}, "principal_values_in_HSE06_MHz": [12.5, 12.2, 11.3], "axis_of_b_in_HSE06": "0.74 -0.67 0.11"}, {"nucleus": "²⁹Si", "count": 1, "place_Å": "-0.74 4.10 0.03", "from_the_nearest_atom_with_the_most_spin_Å": 5.08, "neighbours": "4 C at 1.85 to 1.88 Å", "spin_on_each_atom": {"HSE06": 0.001, "DD-PBE0": 0.003, "r²SCAN": 0.001, "PBEsol": 0.009, "PBEsol on the mesh": 0.009}, "spin_in_its_sphere_in_HSE06": {"s": -0.003, "p": -0.005, "d": 0.009}, "isotropic_a_MHz": {"HSE06": 10.1, "DD-PBE0": 8.9, "r²SCAN": 8.96, "PBEsol": 6.19, "PBEsol on the mesh": 4.64}, "axial_b_MHz": {"HSE06": -0.35, "DD-PBE0": -0.39, "r²SCAN": -0.39, "PBEsol": -0.43, "PBEsol on the mesh": -0.27}, "principal_values_in_HSE06_MHz": [10.7, 10.2, 9.42], "axis_of_b_in_HSE06": "-0.40 0.92 0.05"}], "zero_field_splitting": {"about": "It's for H = D(Sz² − S(S+1)/3) + E(Sx² − Sy²), and has only the electrons' magnetic dipole interaction, in one spin-polarised determinant. That leaves out spin–orbit coupling, which matters beside heavier atoms, or where two spins share one atom or a diatomic. It isn't corrected for spin contamination, which can change it by tens of per cent. A D or an E under about 150 MHz can be wholly the supercell's, and where E is near D/3, D's sign means little. Unless symmetry makes it zero, a small E beside a large D is rough, and is given only as a bound. It missed its check against 8 measured centres in diamond, SiC and h-BN: HSE06's median error in D's size was 42%, with 6 too large, and PBEsol's was 23%.", "D_MHz": {"HSE06": -290, "DD-PBE0": -283, "r²SCAN": -356, "PBEsol": -276}, "size_of_E_MHz": {"HSE06": 83, "DD-PBE0": 80, "r²SCAN": 89, "PBEsol": 80}}, "agreement_between_methods": {"about": "Each is against HSE06. The overlap is 1 − Σ|s − s′|/Σ(|s| + |s′|) over all atoms, and is 1 where their spins are the same. The counts and the mean are over the shells above that have a principal value of 5 MHz or more in HSE06, and the mean is of the changes' sizes, in the principal value whose axis lies nearest to that of HSE06's largest.", "DD-PBE0": {"overlap_of_the_atoms'_spins": 0.95, "shells_with_the_same_sign_of_a": "8 of 8", "same_strongest_shell": true, "mean_change_in_the_largest_principal_value_percent": 11}, "r²SCAN": {"overlap_of_the_atoms'_spins": 0.94, "shells_with_the_same_sign_of_a": "8 of 8", "same_strongest_shell": true, "mean_change_in_the_largest_principal_value_percent": 16}, "PBEsol": {"overlap_of_the_atoms'_spins": 0.83, "shells_with_the_same_sign_of_a": "8 of 8", "same_strongest_shell": true, "mean_change_in_the_largest_principal_value_percent": 35}}, "host_crystal": {"space_group": "P6_3mc", "primitive_cell_Å": ["3.0779 0.0000 0.0000", "-1.5390 2.6655 0.0000", "0.0000 0.0000 10.0772"], "supercell_matrix": [[0, 4, 0], [2, -1, -1], [-5, -2, 0]], "nearest_image_Å": 12.3}, "run_times": ["a rough start in PBEsol or PBEsol+U, an HSE06 relaxation, and the couplings in HSE06 and then in the three other methods, and in PBEsol on a mesh, in VASP (160 atoms): 2,582 s on 16 vCPUs (Intel Xeon).", "a rough start in PBEsol or PBEsol+U and an HSE06 relaxation of the other state, in VASP (160 atoms): 1,180 s on 16 vCPUs (AMD EPYC)."]}